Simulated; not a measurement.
{"formula": "Ca3BN3", "space_group": "P4/mmm", "property": "Seebeck coefficient against doping and temperature", "of": {"carriers": "electrons"}, "method": {"name": "Boltzmann equation at a constant relaxation time, on r²SCAN's bands with spin–orbit coupling", "program": "The DFT code and BoltzTraP2 26.3.1", "known_error": "In our tests on 18 doped crystals with gaps under 1 eV in r²SCAN, it missed 76 measured coefficients by 24 μV/K in the median, and nine in ten by under 100. Our checks add no k-points between the lines that a note describes, so a value can occasionally be off by several times what they show, above all where many bands cross near an edge, as in a supercell."}, "notes": ["Each mass is that of one parabolic band with as many electrons and the same conductivity or Seebeck coefficient. Those are of the electrons alone, and count the undoped crystal's own among them.", "The values without an axis are for grains of all orientations side by side.", "While one sign of carrier conducts, the coefficient depends on how the relaxation time changes with energy, and not on its length. The second set of values has scattering in proportion to the density of states, which in doped crystals missed measurements by more, nearly always falling short, and sometimes had the wrong sign.", "Doping only moves the Fermi level in the static crystal's bands, which is crude at 10²¹ per cm³. Phonon drag and polarons are left out, and whether the crystal can be so doped or so heated isn't calculated."], "caution": "Some of these results are doubtful; see the notes after them.", "structure": {"cell": {"a": 3.548, "c": 8.108}, "sites": [["Ca", "1a", 0, 0, 0], ["Ca", "2h", 0.5, 0.5, 0.2771], ["B", "1b", 0, 0, 0.5], ["N", "1c", 0.5, 0.5, 0], ["N", "2g", 0, 0, 0.334]], "relaxed_in": "r²SCAN", "starting_structure": "a measured one from the Crystallography Open Database"}, "values": {"net_doping_per_cm3": [1e+18, 1e+19, 1e+20, 1e+21], "seebeck_coefficient_microvolt_per_K": {"300 K": [-379, -191, -59, -46], "600 K": [-475, -281, -122, -82], "900 K": [-427, -356, -189, -111]}, "seebeck_coefficient_with_scattering_by_density_of_states_microvolt_per_K": {"300 K": [-332, -148, -31, 21], "600 K": [-418, -224, -60, 48], "900 K": [-444, -276, -96, 35]}, "seebeck_coefficient_by_axis_microvolt_per_K": {"a": {"300 K": [-379, -191, -59, -55], "600 K": [-476, -282, -125, -94], "900 K": [-357, -361, -198, -122]}, "c": {"300 K": [-380, -192, -59, -33], "600 K": [-474, -280, -118, -62], "900 K": [-530, -350, -178, -93]}}, "conductivity_over_relaxation_time_1e18_per_ohm_m_s": {"300 K": [0.067, 0.66, 5.9, 32], "600 K": [0.062, 0.62, 5.5, 30], "900 K": [0.069, 0.53, 4.7, 28]}, "conductivity_over_relaxation_time_by_axis_1e18_per_ohm_m_s": {"a": {"300 K": [0.056, 0.55, 4.9, 29], "600 K": [0.051, 0.51, 4.6, 28], "900 K": [0.061, 0.44, 4.0, 26]}, "c": {"300 K": [0.091, 0.9, 8.0, 36], "600 K": [0.084, 0.83, 7.4, 34], "900 K": [0.084, 0.7, 6.1, 31]}}, "undoped_seebeck_coefficient_microvolt_per_K": {"600 K": -220, "900 K": -127}, "undoped_seebeck_coefficient_with_scattering_by_density_of_states_microvolt_per_K": {"600 K": -698, "900 K": -454}, "undoped_seebeck_coefficient_by_axis_microvolt_per_K": {"a": {"600 K": 46, "900 K": 65}, "c": {"600 K": -836, "900 K": -608}}, "undoped_conductivity_over_relaxation_time_1e18_per_ohm_m_s": {"600 K": 0.0014, "900 K": 0.039}, "undoped_conductivity_over_relaxation_time_by_axis_1e18_per_ohm_m_s": {"a": {"600 K": 0.0014, "900 K": 0.042}, "c": {"600 K": 0.0012, "900 K": 0.034}}, "undoped_carriers_of_each_sign_per_cm3": {"600 K": 1.5e+16, "900 K": 4.7e+17}, "fermi_level_above_the_conduction_band_bottom_eV": {"300 K": [-0.05, 0.02, 0.17, 0.44], "600 K": [-0.15, -0.03, 0.15, 0.42], "900 K": [-0.28, -0.11, 0.1, 0.39]}, "conductivity_mass_in_electron_masses": {"300 K": [0.42, 0.42, 0.48, 0.89], "600 K": [0.45, 0.46, 0.51, 0.94], "900 K": [0.53, 0.53, 0.6, 1.0]}, "seebeck_mass_in_electron_masses": {"300 K": [0.41, 0.41, 0.43, 1.6], "600 K": [0.43, 0.44, 0.49, 1.4], "900 K": [0.53, 0.54, 0.63, 1.4]}, "highest_power_factor_over_relaxation_time_1e10_W_per_m_K2_s": {"300 K": 6.8, "600 K": 20, "900 K": 34}, "doping_at_that_power_factor_per_cm3": {"300 K": 1e+21, "600 K": 1e+21, "900 K": 1e+21}, "seebeck_coefficient_at_that_power_factor_microvolt_per_K": {"300 K": -46, "600 K": -82, "900 K": -111}, "with_a_coefficient_of_at_least_100_microvolt_per_K": {"highest_power_factor_over_relaxation_time_1e10_W_per_m_K2_s": {"300 K": 2.6, "600 K": 9.0}, "doping_at_that_power_factor_per_cm3": {"300 K": 2e+19, "600 K": 2e+20}, "seebeck_coefficient_at_that_power_factor_microvolt_per_K": {"300 K": -132, "600 K": -101}}, "gap_of_these_bands_eV": 0.87}, "ground_state": {"method": "r²SCAN", "program": "dft", "energy_above_hull_meV_per_atom": 0, "magnetic_order": "none"}, "notes_on_the_results": {"notes": ["The undoped crystal's own electrons and holes change the coefficient by 10 μV/K or more up to 10¹⁸ per cm³ at 900 K, and the second set's often at heavier doping and lower temperature too. Those values hang on the gap, and on giving electrons and holes the same relaxation time. r²SCAN usually makes a gap too narrow. HSE06 gives these bands a gap of 1.32 eV.", "The bands have a gap of 0.87 eV, against a gap of 0.88 eV without spin–orbit coupling.", "Within 0.3 eV of their bottom, the conduction bands have minima at Γ (one valley).", "The sums count the calculated bands' states within 1.2 eV of the band edges, with BoltzTraP2's limit on the Fermi function's argument (fd._FD_XMAX) set to 60. For the second set, our script finds the mean squared velocity at each energy in bins of 0.005 meV, on up to eight randomly shifted k-meshes.", "BoltzTraP2 interpolated the bands from 248 k-points that symmetry leaves distinct, and misses further points near the edges by about 1 meV. The crystal's lattice planes lie up to 8.1 Å apart, so each k-point near a band edge was put on a line of 12 across the zone, at right angles to those planes. As a check, the sums were repeated with lines of half as many, and with a Fourier series that is smoother from one line to the next, each time with other random shifts. That changes the given tables of Seebeck coefficients and conductivities by 1% or less, with a coefficient's size taken as at least 86 μV/K and at most 500.", "The undoped values hang on the gap, and the coefficient above all on the assumption that electrons and holes have the same relaxation time. At 600 K they hold only for a perfect crystal, since a real one's defects can outnumber so few carriers. At 300 K so few carriers cross the gap that they aren't given.", "The highest power factor is sought among the dopings of 10¹⁷ to 10²¹ per cm³ that give the coefficient the carriers' own sign, and leave the Fermi level within 0.5 eV of the gap. At 300, 600 and 900 K it is still rising at one of those limits. At 300 and 600 K its coefficient is under 100 μV/K in size, so the carriers' own conduction of heat would leave a poor thermoelectric.", "The remaining notes are on the crystal's structure and ground state.", "At its size, the gap in r²SCAN is typically 20 to 40% too narrow, by our tests, and can be under half the real one."]}, "run_times": {"this_property": ["r²SCAN+SOC single point with band energies, 3 runs (7 atoms, 192 k-points): from 8 s (bands at 60 k-points) to 9 s (bands at 50 k-points) on 16 vCPUs (AMD EPYC), summing to 25 s.", "r²SCAN+SOC single point with band energies (7 atoms, 192 k-points, bands at 120 k-points): 57 s on 4 vCPUs (Intel Xeon).", "BoltzTraP2, band interpolation and Boltzmann transport, 3 runs (7 atoms, 4 bands): from 7 s to 10 s (both of those: 248 irreducible k-points) on 4 vCPUs (AMD EPYC), summing to 24 s.", "BoltzTraP2, band interpolation and search for valleys (7 atoms, 4 bands, 134 irreducible k-points): 4 s on 4 vCPUs (AMD EPYC).", "Together these used 12 vCPU-minutes."]}}